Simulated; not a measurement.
{"formula": "BaTe2", "space_group": "I4/mcm", "property": "lattice thermal conductivity", "of": {"temperature_K": 600}, "method": {"name": "the phonons' Boltzmann equation with three-phonon, four-phonon and isotope scattering, and wave-like tunnelling between branches, on forces from r²SCAN+rVV10", "program": "The DFT code, phono3py 4.13 and FourPhonon 1.3, with our own scripts for the force constants", "known_error": "In our tests near 300 K, some in PBEsol, crystals that were too anharmonic for this method or had imaginary modes came out at 0.3 to 4 times the measured value."}, "notes": ["Wavevectors q are in the reciprocal axes of the conventional cell.", "The values leave out spin–orbit coupling.", "The remaining notes are on the crystal's structure and ground state.", "Without spin–orbit coupling, a narrow gap in r²SCAN+rVV10 of a compound of Sb, Te, Hg or Tl can be too wide as well as too narrow."], "caution": "Some of these results are doubtful; see the notes after them.", "structure": {"cell": {"a": 7.204, "c": 8.925}, "sites": [["Ba", "4a", 0, 0, 0.25], ["Te", "8h", 0.1368, 0.6368, 0]], "relaxed_in": "r²SCAN+rVV10", "starting_structure": "a calculated one from the Materials Project"}, "values": {"conductivity_W_per_m_K": null}, "ground_state": {"method": "r²SCAN+rVV10", "program": "dft", "energy_above_hull_meV_per_atom": 0, "magnetic_order": "none"}, "notes_on_the_results": {"notes": ["The conductivity isn't settled, since in displacements as large as thermal motion's at 600 K the cubic forces are 32.6% of the harmonic ones, and we trust force constants of the lattice at rest only up to 30%. Its phonons' widths are on average 6.0% of their frequencies. The fitted force constants give no imaginary phonon.", "The solution itself came to 0.79 W/(m K), as a mean over directions. That and the figures below may be far off, and count as no values. In our tests, crystals that were too anharmonic mostly came out at 0.4 to 0.9 times their measured conductivities, but CuI at 4 times. The force constants were fitted to the forces in 108 randomly displaced supercells, with Born charges found by perturbation theory with r²SCAN.", "By direction, the solution came to 0.79 W/(m K) in the plane of a and b, and 0.80 along c.", "The heat capacity is 1.07 MJ/(m³ K). In displacements as large as classical thermal motion's, the cubic forces are 33% of the harmonic ones. The strongest bonds set that figure, which says little of a loosely held atom. Over all the modes, most of which carry little heat, the phonons' widths are on average 6.0% of their frequencies. Four-phonon collisions make 18% of the scattering of those that carry the heat.", "Half of the heat is carried by phonons below 39 cm⁻¹, and nine tenths below 80, in a spectrum that reaches 181 and whose widest gap runs from 130 to 174. Half is carried by free paths of over 4.4 nm, in modes that hold 4.2% of the heat capacity. Half is carried by phonons that are faster than 1.5 km/s, and half by those that live longer than 3.4 ps. These medians follow whichever modes still carry the heat, so more scattering can raise them.", "By frequency, in steps of 10 cm⁻¹ from zero, the shares of the heat are 6, 14, 14, 18, 14, 11, 9, 5, 3 and 4%, with 3% above 100. By branch, counted from the lowest at each wavevector, the first 6 carry 19, 19, 14, 13, 7 and 6%, and the other 12 together 22%.", "These are the 8 modes with the largest shares of the heat on this mesh of 2,178 wavevectors, each with its number of equivalent wavevectors, its frequency, speed and lifetime, and their joint share: branch 1 at q = (1/11, 0, 1/9), ×8, 10 cm⁻¹, 1.6 km/s, 58 ps, 2.3%; branch 3 at q = (1/11, 0, 0), ×4, 13 cm⁻¹, 3.0 km/s, 19 ps, 1.6%; branch 2 at q = (1/11, 0, 0), ×4, 10 cm⁻¹, 2.3 km/s, 33 ps, 1.6%; branch 3 at q = (1/11, 0, 1/9), ×8, 19 cm⁻¹, 3.1 km/s, 11 ps, 1.6%; branch 3 at q = (0, 0, 1/9), ×2, 12 cm⁻¹, 2.9 km/s, 36 ps, 1.4%; branch 4 at q = (2/11, 1/11, 1/9), ×16, 34 cm⁻¹, 3.1 km/s, 5.9 ps, 1.4%; branch 4 at q = (1/11, 1/11, 1/9), ×8, 25 cm⁻¹, 3.3 km/s, 6.5 ps, 1.0%; branch 2 at q = (1/11, 0, 1/9), ×8, 12 cm⁻¹, 2.1 km/s, 14 ps, 1.0%. The modes nearest Γ also stand for the longer waves that the mesh misses, so their shares, and those of the lowest frequencies, depend on the mesh. The four-phonon rates are sampled at random, so the lifetime and share of a mode that is scattered mostly that way can be far off.", "It would be 21% higher without four-phonon scattering, the same with one isotope of each element, and 1% lower by relaxation times, which treat every collision as resisting the flow. Tunnelling between modes gives 16% of it, or 0.13 W/(m K), which is left out of the shares of the heat above. Our own correction for the longest sound waves, which phono3py's mesh samples poorly, gives 5% of the conductivity. In grains of 100 nm, whose walls scatter every phonon, it is 0.72 W/(m K), or 91% as much. Of the heat in those grains, tunnelling aside, half is carried below 42 cm⁻¹ and nine tenths below 82, and the lowest three branches carry 49%. Tunnelling isn't calculated again for the mean values without four-phonon scattering, with one isotope of each element and in grains, but is held at 0.13 W/(m K).", "By the fitted force constants, the lowest optical mode at Γ is 14 cm⁻¹, with 78% of its kinetic energy on Te and 22% on Ba; and the lowest mode of the waves that double the cell, at q = (1/2, 1/2, 0), is 30 cm⁻¹, moving the atoms mostly perpendicular to c, with 54% of its kinetic energy on Ba and 46% on Te. Under 40 cm⁻¹ the fit can be off by tens of cm⁻¹, and can hide a weak instability.", "At 600 K its phonons are strongly damped. Heat then also shifts their frequencies, which is left out, and can change the value by a third or more.", "A separate calculation of its harmonic spectrum, by frozen waves, found no imaginary mode at its own wavevectors.", "The remaining notes are on the crystal's structure and ground state.", "Learned potentials relaxed some other structures of this formula and put them higher, and DFT didn't calculate them, so one may still be lower."]}, "run_times": {"this_property": ["Drawing of randomly displaced supercells: 1 s on 4 vCPUs (AMD EPYC).", "r²SCAN+rVV10 single point, 76 runs: from 6 s (30 atoms, 6 k-points) to 18 s (30 atoms, 16 k-points) on 16 vCPUs (AMD EPYC), summing to 15 min.", "r²SCAN+rVV10 single point, 36 runs: from 16 s (18 atoms, 9 k-points) to 37 s (24 atoms, 2×2×2 k-mesh) on 4 vCPUs (AMD EPYC), summing to 14 min.", "r²SCAN DFPT permittivity and Born charges with their ground state (6 atoms, 75 k-points, 7×7×7 k-mesh for the density and further k-points of its own for the field's response): 83 s on 4 vCPUs (AMD EPYC).", "phono3py and FourPhonon, phonon Boltzmann transport with three-phonon scattering and randomly sampled four-phonon processes, after a fit of force constants to given forces (6 atoms, 2,178 three-phonon q-points): 2.9 min on 16 vCPUs (AMD EPYC).", "Together these used 5.8 vCPU-hours."]}}